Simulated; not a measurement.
{"formula": "RbCl", "space_group": "Fm-3m", "property": "relaxed structure and ground state", "method": {"name": "r²SCAN+D3", "program": "dft", "in_general": "The crystal is relaxed with density functional theory in a plane-wave PAW code, using r²SCAN+D3, with spin. That is r²SCAN, a meta-GGA functional, with the D3(BJ) correction for dispersion forces. DFT starts from a learned potential's guess (PET-MAD or PET-OMat) where that lies near the starting structure, and from the starting structure too where the guess goes far. A few collinear magnetic orders are tried wherever a moment survives, and the relaxation keeps the starting symmetry unless such an order lowers it. All this is at 0 K, for perfectly ordered crystals, without zero-point energy, spin–orbit coupling or a Hubbard U. D3 adds an attraction between pairs of atoms, whose strength goes by their elements and their numbers of neighbours. It is used with Becke–Johnson damping and without its three-body term. D4 has one, but its pair terms differ too, since they depend on charges and have other fitted numbers. In the binding between layers, chains or molecules, that difference outweighed the triples in about half of 38 crystals that we compared. For some elements the pairs' strength can change abruptly with the number of neighbours, which put steps of up to 75 meV per atom in the energies of their measured crystals as we scaled the cells. Such steps turned up with Cr, Mn, Fe, Co, Ni, Ge, Mo, Tc, Ru, Pd, In, Sn, W, Re, Tl and Pb, though seldom with some of them."}, "structure": {"cell": {"a": 6.562}, "sites": [["Rb", "4a", 0, 0, 0], ["Cl", "4b", 0.5, 0.5, 0.5]], "relaxed_in": "r²SCAN+D3", "starting_structure": "a measured one from the Crystallography Open Database", "before_relaxation": {"space_group": "Fm-3m", "cell": {"a": 6.579}, "sites": [["Rb", "4a", 0, 0, 0], ["Cl", "4b", 0.5, 0.5, 0.5]]}}, "values": {"volume_Å3_per_atom": 35.32, "density_g_per_cm3": 2.84, "formation_energy_eV_per_atom": -2.288, "band_gap_eV": 5.63, "least_direct_gap_eV": 5.63, "magnetic_order": "none"}, "measured": ["Measured at an unlisted temperature: a = 6.579 Å (source paper unknown; COD 9009736). That cell is probably in the old kX units, and so may be 0.2% too short. The relaxed volume is 0.8% smaller."], "notes_on_the_results": {"notes": ["Relaxed RbCl: space group Fm-3m, 2 atoms in the primitive cell, 35.32 Å³ per atom, 2.84 g/cm³", "Neighbours: Rb has 6 Cl at 3.28 Å [RbCl₆ octahedron]. Cl has 6 Rb at 3.28 Å.", "Formation energy: −2.288 eV per atom, from bcc Rb (space group Im-3m) and Cl₂ molecules.", "Magnetism: no moments survive from a start with parallel spins.", "Band gap (r²SCAN+D3): 5.63 eV, direct, at Γ."]}, "run_times": {"this_calculation": ["r²SCAN+D3 single point (2 atoms, 5×5×5 k-mesh, spin-polarised): 3 s on 4 vCPUs (Intel Xeon).", "r²SCAN+D3 relaxation, 2 runs (2 atoms): 4 s (5×5×5 k-mesh, 5 steps) and 8 s (8×8×8 k-mesh, 2 steps) on 4 vCPUs (Intel Xeon).", "r²SCAN+D3 single point with band energies, 2 runs (2 atoms, 5×5×5 k-mesh): 1 s (bands at 2 k-points) and 4 s (bands at 47 k-points) on 4 vCPUs (Intel Xeon).", "s-dftd3, D3 dispersion energies at several volumes (2 atoms): 1 s on 4 vCPUs (AMD EPYC).", "Together these used 84 vCPU-seconds."]}}